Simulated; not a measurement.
{"material": "Rh₂Sn on GaAs(110)", "family": "metallic compounds on III–V and II–VI semiconductors", "design": {"semiconductor": "GaAs", "face": "(110)", "contact": "Rh2Sn"}, "name": "Rh₂Sn on GaAs(110)", "semiconductor": "GaAs", "semiconductor_face": "(110)", "contact": "Rh2Sn", "contact_structure": "relaxed from COD 1522864", "contact_space_group": "Pnma", "spin": "none, so any magnetic order is left out", "terminating_element": null, "segregated_element": null, "method": "Periodic cells of alternating semiconductor and contact, each with two interfaces and its own orientation of the contact, which takes the strain. The learned potential PET-MAD chose each cell's endings and arrangement. Our DFT code then relaxed all but the semiconductor's middle in r²SCAN (PAW, 480 eV). A barrier joins r²SCAN's Fermi level to the bulk's HSE06 band edges through the electrostatic potential in that middle, with spin–orbit coupling in the valence edge. It and the interface energy are means of the cell's two interfaces. The interface energy is against the bulk semiconductor and the strained contact, whose strain energy is the learned potential's, at the chemical potentials given, which are in the middle of any range that is left free, and against the pure element for any added atoms. That with no reservoir has each cell at the potentials that favour it least, of those that the two crystals allow. A relaxation has settled once its forces are under 0.12 eV/Å and the next step promises under 0.03 eV, or once they are under 0.35 eV/Å and two steps have gained under 0.03 eV.", "check_against_measurements": {"summary": "This method failed its comparison with measurements on such contacts. Against 47 published barriers of cleanly laid contacts on III–V crystals, nearly all pure metals and two on an antimony-covered face, it was 0.30 eV off (root mean square), and 0.19 eV too low on average. The difference between two contacts on one crystal was 0.22 eV off, which is worse than the 0.17 eV of predicting none, though the difference between two semiconductors under one metal did beat that. These compounds, the ordered alloys and interface energies are unchecked. So these values are this method's, and aren't known to be a real contact's.", "properties": {}}, "notes": ["arsenic's chemical potential is against its layers as r²SCAN relaxed them, which lie much further apart than in grey arsenic", "every interface is clean and at 0 K; the search lets the outer 3 to 4 Å of each crystal mix, which for a reactive metal can take up most or all of the contact, as that may be only 11 Å thick", "the search is short and can miss the lowest arrangement, and the barriers have no image lowering or band bending", "the k-mesh is shifted to leave out the zone's centre, so states at a band's very edge aren't sampled; a negative barrier means that the Fermi level lies in the band, and its size is rough", "VASP supplied the band edges' small steps from the k-mesh to the true extrema, and the spin–orbit shift"], "electron_barrier_eV": 0.69, "hole_barrier_eV": 0.54, "hse06_band_gap_eV": 1.23, "interface_energy_J_per_m2": 0.58, "interface_energy_with_no_reservoir_J_per_m2": 0.85, "values_are": "means over the cells", "cells_without_a_result": 0, "barrier_standard_error_eV": 0.08, "barrier_standard_error_is": "from the 0.14 eV by which such a contact's cells usually scatter", "chemical_potentials_against_the_elements_eV": {"Ga": -0.45, "As": -0.45, "Rh": -0.31, "Sn": -0.62}, "cells": [{"contact_face": "(001)", "contact_strains_percent": [2.2, -5.1], "area_angstrom2": 45.5, "formula": "As26Ga26Rh30Sn12", "electron_barrier_eV": 0.74, "hole_barrier_eV": 0.48, "interface_energy_J_per_m2": 0.45, "k_mesh": [4, 4, 1], "largest_force_eV_per_angstrom": 0.082, "relaxation_settled": true, "thickest_mixed_layer_angstrom": 0.1, "contact_atoms": 42, "contact_atoms_over_3.6_angstrom_from_the_semiconductors": 26, "structure_from_the_learned_potential": {"lattice_angstrom": [[4.01, 5.671, 0.0], [-4.01, 5.671, 0.0], [1.995, 2.01, 40.083]], "species": ["Sn", "Sn", "Rh", "Rh", "Rh", "Rh", "Sn", "Sn", "Rh", "Rh", "Rh", "Rh", "Ga", "Ga", "Rh", "As", "As", "As", "As", "Ga", "Ga", "Ga", "Ga", "As", "As", "Ga", "As", "Ga", "As", "Ga", "As", "Ga", "As", "Ga", "As", "Ga", "As", "Ga", "As", "Ga", "As", "Ga", "As", "Ga", "As", "Ga", "As", "Ga", "As", "Ga", "As", "Ga", "As", "As", "As", "Ga", "Ga", "Ga", "Ga", "As", "As", "As", "As", "Rh", "Ga", "Ga", "Rh", "Rh", "Rh", "Rh", "Sn", "Sn", "Rh", "Rh", "Rh", "Rh", "Sn", "Sn", "Rh", "Rh", "Rh", "Rh", "Sn", "Sn", "Rh", "Rh", "Rh", "Rh", "Sn", "Sn", "Rh", "Rh", "Rh", "Rh"], "cartesian_positions_angstrom": [[0.017, 8.208, -16.764], [-0.015, 2.538, -16.767], [0.009, 11.198, -16.552], [-0.005, 5.528, -16.551], [-2.005, 7.344, -15.32], [2.007, 7.298, -15.31], [2.006, 4.561, -15.102], [-2.003, 4.545, -15.069], [-0.081, 3.068, -13.801], [0.078, 8.739, -13.804], [-3.905, 6.045, -13.761], [-0.103, 6.047, -13.761], [2.006, 7.276, -12.78], [-2.007, 7.538, -12.748], [2.006, 4.539, -12.521], [-0.387, 4.537, -11.992], [0.392, 10.206, -11.994], [2.008, 7.088, -10.174], [-2.001, 7.18, -10.14], [-0.025, 5.752, -9.829], [0.031, 11.426, -9.829], [2.007, 8.465, -8.078], [-2.002, 8.501, -8.055], [-0.008, 4.212, -7.973], [0.012, 9.884, -7.974], [0.0, 0.0, -6.015], [-2.005, 7.088, -6.015], [0.0, 5.671, -6.015], [2.005, 7.088, -6.015], [2.005, 2.835, -4.01], [0.0, 9.924, -4.01], [-2.005, 2.835, -4.01], [0.0, 4.253, -4.01], [-4.01, 5.671, -2.005], [-2.005, 7.088, -2.005], [0.0, 5.671, -2.005], [2.005, 7.088, -2.005], [2.005, 2.835, 0.0], [0.0, 9.924, 0.0], [-2.005, 2.835, 0.0], [0.0, 4.253, 0.0], [0.0, 0.0, 2.005], [-2.005, 7.088, 2.005], [0.0, 5.671, 2.005], [2.005, 7.088, 2.005], [-2.005, 8.506, 4.01], [0.0, 9.924, 4.01], [-2.005, 2.835, 4.01], [0.0, 4.253, 4.01], [0.0, 0.0, 6.015], [-2.005, 7.088, 6.015], [0.0, 5.671, 6.015], [2.005, 7.088, 6.015], [-0.013, 4.214, 7.976], [0.009, 9.886, 7.977], [-2.007, 8.505, 8.056], [2.002, 8.468, 8.07], [-0.02, 5.75, 9.834], [0.023, 11.425, 9.832], [-2.003, 7.172, 10.138], [2.005, 7.093, 10.164], [-0.407, 4.552, 11.994], [0.396, 10.223, 11.995], [1.999, 4.602, 12.497], [-2.011, 7.553, 12.726], [2.001, 7.274, 12.771], [-0.082, 3.032, 13.709], [0.068, 8.702, 13.71], [-0.1, 6.011, 13.842], [-3.926, 6.01, 13.842], [-2.013, 4.555, 15.059], [1.998, 4.571, 15.081], [-2.013, 7.504, 15.283], [1.998, 7.474, 15.31], [-0.008, 3.587, 16.52], [-0.008, 9.258, 16.521], [-0.026, 6.578, 16.746], [0.01, 0.907, 16.751], [-2.013, 5.167, 17.8], [1.997, 5.185, 17.778], [1.997, 8.017, 18.137], [-2.013, 8.02, 18.133], [-0.008, 3.743, 19.211], [-0.009, 9.414, 19.211], [-0.007, 0.752, 19.431], [-0.008, 6.422, 19.42], [-2.012, 4.696, 20.645], [1.995, 4.698, 20.636], [1.996, 7.379, 20.848], [-2.013, 7.379, 20.847], [-0.008, 3.098, 21.927], [-0.01, 8.774, 21.925], [-0.008, 11.604, 22.288], [-0.008, 5.951, 22.266]]}, "structure_relaxed_in_r2scan": {"lattice_angstrom": [[4.01, 5.671, 0.0], [-4.01, 5.671, 0.0], [1.995, 2.004, 40.095]], "species": ["Sn", "Sn", "Rh", "Rh", "Rh", "Rh", "Sn", "Sn", "Rh", "Rh", "Rh", "Rh", "Ga", "Ga", "Rh", "As", "As", "As", "As", "Ga", "Ga", "Ga", "Ga", "As", "As", "Ga", "As", "Ga", "As", "Ga", "As", "Ga", "As", "Ga", "As", "Ga", "As", "Ga", "As", "Ga", "As", "Ga", "As", "Ga", "As", "Ga", "As", "Ga", "As", "Ga", "As", "Ga", "As", "As", "As", "Ga", "Ga", "Ga", "Ga", "As", "As", "As", "As", "Rh", "Ga", "Ga", "Rh", "Rh", "Rh", "Rh", "Sn", "Sn", "Rh", "Rh", "Rh", "Rh", "Sn", "Sn", "Rh", "Rh", "Rh", "Rh", "Sn", "Sn", "Rh", "Rh", "Rh", "Rh", "Sn", "Sn", "Rh", "Rh", "Rh", "Rh"], "cartesian_positions_angstrom": [[0.03, 8.206, -16.781], [-0.025, 2.541, -16.779], [0.037, 11.199, -16.559], [-0.031, 5.522, -16.557], [-2.002, 7.324, -15.348], [2.006, 7.327, -15.283], [2.01, 4.575, -15.17], [-2.004, 4.538, -15.039], [-0.027, 3.074, -13.85], [0.031, 8.743, -13.845], [-3.905, 6.051, -13.762], [-0.1, 6.051, -13.761], [2.009, 7.276, -12.75], [-2.004, 7.532, -12.726], [2.007, 4.565, -12.626], [-0.348, 4.519, -11.986], [0.35, 10.191, -11.984], [2.008, 7.076, -10.152], [-2.002, 7.179, -10.121], [-0.032, 5.746, -9.825], [0.038, 11.417, -9.823], [2.006, 8.462, -8.075], [-2.004, 8.502, -8.041], [-0.009, 4.214, -7.963], [0.012, 9.884, -7.962], [0.0, 0.0, -6.015], [-2.005, 7.088, -6.015], [0.0, 5.671, -6.015], [2.005, 7.088, -6.015], [2.005, 2.835, -4.01], [0.0, 9.924, -4.01], [-2.005, 2.835, -4.01], [0.0, 4.253, -4.01], [-4.01, 5.671, -2.005], [-2.005, 7.088, -2.005], [0.0, 5.671, -2.005], [2.005, 7.088, -2.005], [2.005, 2.835, 0.0], [0.0, 9.924, 0.0], [-2.005, 2.835, 0.0], [0.0, 4.253, 0.0], [0.0, 0.0, 2.005], [-2.005, 7.088, 2.005], [0.0, 5.671, 2.005], [2.005, 7.088, 2.005], [-2.005, 8.506, 4.01], [0.0, 9.924, 4.01], [-2.005, 2.835, 4.01], [0.0, 4.253, 4.01], [0.0, 0.0, 6.015], [-2.005, 7.088, 6.015], [0.0, 5.671, 6.015], [2.005, 7.088, 6.015], [-0.017, 4.217, 7.963], [0.014, 9.887, 7.964], [-2.006, 8.514, 8.037], [2.003, 8.46, 8.072], [-0.034, 5.755, 9.816], [0.031, 11.427, 9.815], [-2.006, 7.182, 10.105], [2.003, 7.077, 10.149], [-0.361, 4.574, 11.986], [0.357, 10.246, 11.989], [2.002, 4.563, 12.618], [-2.009, 7.565, 12.687], [2.001, 7.291, 12.749], [-0.07, 3.04, 13.731], [0.063, 8.71, 13.73], [-0.061, 6.023, 13.862], [-3.956, 6.023, 13.865], [-2.009, 4.552, 15.025], [1.999, 4.549, 15.159], [-2.009, 7.464, 15.259], [2.002, 7.459, 15.333], [-0.037, 3.591, 16.535], [0.027, 9.264, 16.534], [-0.031, 6.582, 16.768], [0.022, 0.909, 16.77], [-2.008, 5.152, 17.832], [1.998, 5.178, 17.803], [2.001, 8.007, 18.145], [-2.012, 8.008, 18.108], [0.005, 3.733, 19.222], [-0.016, 9.404, 19.209], [-0.007, 0.746, 19.44], [-0.006, 6.418, 19.439], [-2.014, 4.698, 20.639], [2.003, 4.708, 20.642], [2.006, 7.391, 20.865], [-2.018, 7.388, 20.853], [-0.004, 3.113, 21.967], [-0.008, 8.792, 21.935], [-0.004, 11.616, 22.28], [-0.01, 5.974, 22.249]]}}, {"contact_face": "(010)", "contact_strains_percent": [2.2, -0.4], "area_angstrom2": 45.5, "formula": "As27Ga28Rh30Sn14", "electron_barrier_eV": 0.57, "hole_barrier_eV": 0.65, "interface_energy_J_per_m2": 0.69, "rough_electron_barriers_at_the_semiconductors_upper_and_lower_faces_from_the_field_in_its_middle_eV": [0.66, 0.49], "k_mesh": [6, 4, 1], "largest_force_eV_per_angstrom": 0.095, "relaxation_settled": true, "thickest_mixed_layer_angstrom": 0.3, "contact_atoms": 44, "contact_atoms_over_3.6_angstrom_from_the_semiconductors": 30, "structure_from_the_learned_potential": {"lattice_angstrom": [[0.0, 5.671, 0.0], [-8.019, 0.0, 0.0], [0.778, 0.242, 42.852]], "species": ["Rh", "Rh", "Rh", "Sn", "Rh", "Sn", "Sn", "Rh", "Sn", "Rh", "Rh", "Rh", "Ga", "Ga", "As", "Rh", "Ga", "Ga", "As", "As", "Ga", "As", "As", "Ga", "Ga", "Ga", "Ga", "As", "As", "Ga", "As", "Ga", "As", "Ga", "As", "Ga", "As", "Ga", "As", "Ga", "As", "Ga", "As", "Ga", "As", "Ga", "As", "Ga", "As", "Ga", "As", "Ga", "As", "Ga", "As", "Ga", "As", "As", "As", "Ga", "Ga", "Ga", "Ga", "As", "As", "As", "Rh", "As", "Ga", "Rh", "Sn", "Rh", "Sn", "Rh", "Rh", "Rh", "Sn", "Sn", "Rh", "Rh", "Rh", "Rh", "Rh", "Rh", "Rh", "Sn", "Sn", "Rh", "Sn", "Rh", "Rh", "Sn", "Rh", "Rh", "Rh", "Rh", "Rh", "Sn", "Sn"], "cartesian_positions_angstrom": [[-6.915, 4.697, -18.376], [-1.394, 1.265, -18.359], [-1.802, 4.018, -18.298], [-4.342, 4.975, -18.198], [-4.165, 2.001, -18.238], [-6.823, 2.051, -18.161], [-0.445, 5.335, -16.448], [-2.917, 0.328, -16.143], [-2.861, 2.953, -16.096], [-5.882, 0.467, -15.951], [-5.482, 3.374, -15.962], [-0.226, 2.373, -15.788], [-4.225, 4.98, -14.387], [-7.037, 4.575, -14.334], [-6.404, 1.962, -14.246], [-1.539, 4.404, -14.122], [-1.697, 1.186, -14.034], [-2.024, 2.69, -12.128], [-4.008, 4.193, -12.065], [-0.016, 4.298, -12.035], [-6.053, 2.802, -11.923], [-2.011, 1.451, -10.022], [-5.997, 1.367, -9.988], [-3.973, 5.65, -10.052], [-0.022, 5.72, -10.012], [-6.007, 2.841, -8.007], [-2.009, 2.844, -7.999], [-0.001, 4.251, -8.041], [-4.006, 4.256, -8.033], [-4.01, 0.0, -6.015], [-6.015, 1.418, -6.015], [0.0, 0.0, -6.015], [-2.005, 1.418, -6.015], [-2.005, 2.835, -4.01], [-4.01, 4.253, -4.01], [-6.015, 2.835, -4.01], [0.0, 4.253, -4.01], [0.0, 0.0, -2.005], [-2.005, 1.418, -2.005], [-4.01, 0.0, -2.005], [-6.015, 1.418, -2.005], [-6.015, 2.835, 0.0], [0.0, 4.253, 0.0], [-2.005, 2.835, 0.0], [-4.01, 4.253, 0.0], [-4.01, 0.0, 2.005], [-6.015, 1.418, 2.005], [0.0, 0.0, 2.005], [-2.005, 1.418, 2.005], [-2.005, 2.835, 4.01], [-4.01, 4.253, 4.01], [-6.015, 2.835, 4.01], [0.0, 4.253, 4.01], [0.0, 0.0, 6.015], [-2.005, 1.418, 6.015], [-4.01, 0.0, 6.015], [-6.015, 1.418, 6.015], [-8.001, 4.231, 7.993], [-4.003, 4.225, 8.02], [-6.016, 2.828, 8.028], [-1.976, 2.828, 8.03], [-0.067, 5.648, 9.966], [-4.024, 5.729, 9.934], [-2.032, 1.46, 10.044], [-6.06, 1.425, 10.063], [-0.486, 4.06, 11.898], [-0.618, 1.695, 12.025], [-3.908, 5.071, 12.304], [-5.839, 2.303, 12.375], [-1.91, 5.075, 13.57], [-2.215, 2.28, 13.979], [-7.51, 3.345, 13.997], [-7.334, 0.315, 13.978], [-4.545, 3.618, 14.01], [-4.653, 0.814, 14.036], [-0.569, 1.41, 16.054], [-3.468, 5.106, 16.1], [-6.006, 2.338, 16.095], [-0.951, 4.224, 16.172], [-6.193, 5.019, 16.155], [-3.367, 2.169, 16.304], [-2.21, 0.271, 18.257], [-4.602, 3.837, 18.258], [-5.004, 0.974, 18.245], [-7.32, 3.069, 18.244], [-7.598, 5.758, 18.239], [-1.939, 2.97, 18.311], [-0.578, 1.465, 20.359], [-3.577, 5.153, 20.354], [-0.947, 4.31, 20.386], [-3.367, 2.157, 20.344], [-5.993, 2.328, 20.374], [-6.217, 5.031, 20.369], [-2.243, 0.242, 22.473], [-4.565, 3.826, 22.465], [-4.974, 1.018, 22.506], [-7.332, 3.103, 22.485], [-7.595, 5.796, 22.466], [-1.999, 2.916, 22.443]]}, "structure_relaxed_in_r2scan": {"lattice_angstrom": [[0.0, 5.671, 0.0], [-8.019, 0.0, 0.0], [0.731, 0.225, 42.848]], "species": ["Rh", "Rh", "Rh", "Sn", "Rh", "Sn", "Sn", "Rh", "Sn", "Rh", "Rh", "Rh", "Ga", "Ga", "As", "Rh", "Ga", "Ga", "As", "As", "Ga", "As", "As", "Ga", "Ga", "Ga", "Ga", "As", "As", "Ga", "As", "Ga", "As", "Ga", "As", "Ga", "As", "Ga", "As", "Ga", "As", "Ga", "As", "Ga", "As", "Ga", "As", "Ga", "As", "Ga", "As", "Ga", "As", "Ga", "As", "Ga", "As", "As", "As", "Ga", "Ga", "Ga", "Ga", "As", "As", "As", "Rh", "As", "Ga", "Rh", "Sn", "Rh", "Sn", "Rh", "Rh", "Rh", "Sn", "Sn", "Rh", "Rh", "Rh", "Rh", "Rh", "Rh", "Rh", "Sn", "Sn", "Rh", "Sn", "Rh", "Rh", "Sn", "Rh", "Rh", "Rh", "Rh", "Rh", "Sn", "Sn"], "cartesian_positions_angstrom": [[-6.882, 4.66, -18.373], [-1.339, 1.3, -18.361], [-1.82, 4.018, -18.295], [-4.33, 5.005, -18.201], [-4.109, 2.033, -18.272], [-6.77, 2.024, -18.176], [-0.444, 5.348, -16.471], [-2.904, 0.35, -16.142], [-2.832, 2.975, -16.094], [-5.922, 0.446, -15.949], [-5.428, 3.349, -15.991], [-0.21, 2.376, -15.825], [-4.223, 4.997, -14.392], [-7.014, 4.518, -14.378], [-6.36, 1.969, -14.242], [-1.491, 4.461, -14.126], [-1.71, 1.23, -14.044], [-2.044, 2.718, -12.112], [-4.06, 4.203, -12.049], [-0.052, 4.284, -12.024], [-6.081, 2.806, -11.906], [-2.035, 1.446, -10.014], [-6.022, 1.366, -9.972], [-3.996, 5.648, -10.054], [-0.046, 5.71, -10.017], [-6.018, 2.842, -8.01], [-2.016, 2.84, -8.003], [-0.011, 4.251, -8.033], [-4.015, 4.256, -8.026], [-4.01, 0.0, -6.015], [-6.015, 1.418, -6.015], [0.0, 0.0, -6.015], [-2.005, 1.418, -6.015], [-2.005, 2.835, -4.01], [-4.01, 4.253, -4.01], [-6.015, 2.835, -4.01], [0.0, 4.253, -4.01], [0.0, 0.0, -2.005], [-2.005, 1.418, -2.005], [-4.01, 0.0, -2.005], [-6.015, 1.418, -2.005], [-6.015, 2.835, 0.0], [0.0, 4.253, 0.0], [-2.005, 2.835, 0.0], [-4.01, 4.253, 0.0], [-4.01, 0.0, 2.005], [-6.015, 1.418, 2.005], [0.0, 0.0, 2.005], [-2.005, 1.418, 2.005], [-2.005, 2.835, 4.01], [-4.01, 4.253, 4.01], [-6.015, 2.835, 4.01], [0.0, 4.253, 4.01], [0.0, 0.0, 6.015], [-2.005, 1.418, 6.015], [-4.01, 0.0, 6.015], [-6.015, 1.418, 6.015], [-7.996, 4.24, 7.977], [-3.998, 4.229, 8.02], [-6.012, 2.828, 8.029], [-1.974, 2.824, 8.038], [-0.04, 5.654, 9.955], [-4.026, 5.731, 9.941], [-2.018, 1.442, 10.045], [-6.043, 1.45, 10.074], [-0.436, 4.077, 11.878], [-0.694, 1.716, 12.079], [-3.915, 5.062, 12.312], [-5.809, 2.311, 12.402], [-1.884, 5.032, 13.568], [-2.218, 2.278, 14.035], [-7.517, 3.381, 14.004], [-7.325, 0.342, 13.967], [-4.522, 3.612, 14.043], [-4.654, 0.805, 14.048], [-0.52, 1.4, 16.062], [-3.503, 5.126, 16.121], [-6.01, 2.347, 16.09], [-1.015, 4.231, 16.165], [-6.229, 5.024, 16.149], [-3.376, 2.179, 16.339], [-2.209, 0.269, 18.272], [-4.577, 3.853, 18.262], [-5.046, 0.982, 18.234], [-7.317, 3.07, 18.252], [-7.61, 5.752, 18.248], [-1.916, 2.971, 18.314], [-0.538, 1.472, 20.362], [-3.602, 5.149, 20.356], [-0.983, 4.332, 20.384], [-3.35, 2.136, 20.319], [-5.969, 2.337, 20.376], [-6.233, 5.041, 20.39], [-2.26, 0.25, 22.472], [-4.534, 3.802, 22.453], [-5.027, 1.004, 22.51], [-7.341, 3.117, 22.474], [-7.624, 5.792, 22.488], [-1.986, 2.915, 22.415]]}}, {"contact_face": "(001)", "contact_strains_percent": [2.2, -5.1], "area_angstrom2": 68.2, "formula": "As39Ga39Rh56Sn24", "electron_barrier_eV": 0.75, "hole_barrier_eV": 0.47, "interface_energy_J_per_m2": 0.59, "k_mesh": [4, 4, 1], "largest_force_eV_per_angstrom": 0.057, "relaxation_settled": true, "thickest_mixed_layer_angstrom": 0.7, "contact_atoms": 80, "contact_atoms_over_3.6_angstrom_from_the_semiconductors": 54, "structure_from_the_learned_potential": {"lattice_angstrom": [[4.01, 5.671, 0.0], [-8.019, 5.671, 0.0], [2.648, -4.731, 44.127]], "species": ["Sn", "Sn", "Sn", "Rh", "Rh", "Rh", "Rh", "Rh", "Rh", "Sn", "Sn", "Sn", "Rh", "Rh", "Rh", "Rh", "Rh", "Rh", "Ga", "Ga", "As", "Rh", "Ga", "As", "As", "As", "As", "Ga", "As", "Ga", "Ga", "Ga", "Ga", "Ga", "As", "As", "As", "Ga", "As", "Ga", "As", "Ga", "As", "Ga", "As", "Ga", "As", "Ga", "As", "Ga", "As", "Ga", "As", "Ga", "As", "Ga", "As", "Ga", "As", "Ga", "As", "Ga", "As", "Ga", "As", "Ga", "As", "Ga", "As", "Ga", "As", "Ga", "As", "Ga", "As", "Ga", "As", "Ga", "As", "As", "As", "As", "Ga", "Ga", "Ga", "Ga", "Ga", "As", "Ga", "As", "As", "As", "As", "Ga", "Rh", "As", "Ga", "Ga", "Rh", "Rh", "Rh", "Rh", "Rh", "Rh", "Sn", "Sn", "Sn", "Rh", "Rh", "Rh", "Rh", "Rh", "Rh", "Sn", "Sn", "Sn", "Rh", "Rh", "Rh", "Rh", "Rh", "Rh", "Sn", "Sn", "Sn", "Rh", "Rh", "Rh", "Rh", "Rh", "Rh", "Sn", "Sn", "Sn", "Rh", "Rh", "Rh", "Rh", "Rh", "Rh", "Sn", "Sn", "Sn", "Rh", "Rh", "Rh", "Rh", "Rh", "Rh", "Sn", "Sn", "Sn", "Rh", "Rh", "Rh", "Rh", "Rh", "Rh"], "cartesian_positions_angstrom": [[0.448, 1.341, -16.738], [-0.882, 5.147, -16.725], [-2.182, 8.951, -16.723], [-4.717, 8.03, -16.506], [-3.424, 4.259, -16.474], [1.926, 6.124, -16.457], [-1.081, 2.939, -15.341], [-3.686, 10.504, -15.274], [-2.35, 6.802, -15.28], [1.666, 3.851, -15.055], [0.374, 7.731, -14.958], [-4.939, 5.876, -14.941], [-7.083, 7.156, -13.872], [-0.356, 5.342, -13.885], [-4.215, 8.3, -13.701], [-2.891, 4.551, -13.681], [2.427, 6.033, -13.625], [-1.641, 9.243, -13.577], [-1.082, 2.831, -12.912], [-2.257, 6.874, -12.758], [-3.64, 10.514, -12.706], [0.627, 7.638, -12.203], [-5.907, 8.219, -12.006], [0.966, 4.905, -12.0], [-4.18, 4.16, -11.795], [-2.024, 7.022, -10.17], [-1.933, 1.649, -10.124], [-4.016, 11.379, -10.196], [-5.998, 7.069, -9.896], [0.1, 5.863, -9.878], [-4.017, 5.649, -9.819], [-2.073, 8.458, -8.094], [-1.971, 2.878, -7.997], [-6.003, 8.547, -7.962], [-4.024, 9.963, -8.113], [0.033, 4.284, -8.007], [-4.045, 4.159, -7.939], [-4.01, 5.671, -6.015], [-2.005, 7.088, -6.015], [0.0, 0.0, -6.015], [-6.015, 7.088, -6.015], [0.0, 5.671, -6.015], [-2.005, 1.418, -6.015], [-2.005, 8.506, -4.01], [-4.01, 4.253, -4.01], [2.005, 2.835, -4.01], [-4.01, 9.924, -4.01], [-2.005, 2.835, -4.01], [0.0, 4.253, -4.01], [-4.01, 5.671, -2.005], [-2.005, 7.088, -2.005], [0.0, 0.0, -2.005], [-6.015, 7.088, -2.005], [0.0, 5.671, -2.005], [-2.005, 1.418, -2.005], [-2.005, 8.506, 0.0], [-4.01, 4.253, 0.0], [2.005, 2.835, 0.0], [-4.01, 9.924, 0.0], [-2.005, 2.835, 0.0], [0.0, 4.253, 0.0], [-4.01, 5.671, 2.005], [-2.005, 7.088, 2.005], [0.0, 0.0, 2.005], [-6.015, 7.088, 2.005], [0.0, 5.671, 2.005], [-2.005, 1.418, 2.005], [-2.005, 8.506, 4.01], [-4.01, 4.253, 4.01], [2.005, 2.835, 4.01], [-4.01, 9.924, 4.01], [-2.005, 2.835, 4.01], [0.0, 4.253, 4.01], [-4.01, 5.671, 6.015], [-2.005, 7.088, 6.015], [0.0, 0.0, 6.015], [-6.015, 7.088, 6.015], [0.0, 5.671, 6.015], [-2.005, 1.418, 6.015], [-0.045, 4.16, 7.937], [-3.985, 9.948, 8.003], [-4.029, 4.292, 8.111], [-1.996, 8.546, 7.962], [-5.992, 8.549, 7.995], [-2.08, 2.786, 8.093], [-0.019, 5.649, 9.819], [-3.923, 11.53, 9.866], [-2.002, 7.07, 9.9], [-4.028, 5.705, 10.196], [-5.956, 7.313, 10.12], [1.976, 7.021, 10.171], [-0.182, 4.155, 11.795], [-3.052, 10.598, 12.003], [-1.908, 8.222, 12.009], [0.63, 1.964, 12.199], [-3.664, 4.836, 12.705], [1.73, 6.868, 12.764], [-5.1, 8.51, 12.919], [-1.655, 3.569, 13.576], [-5.6, 6.036, 13.635], [1.101, 4.549, 13.683], [-0.218, 8.297, 13.704], [-4.382, 11.007, 13.889], [-3.091, 7.169, 13.877], [-0.954, 5.869, 14.948], [0.346, 2.058, 14.961], [-2.358, 9.524, 15.058], [-3.685, 4.838, 15.277], [1.637, 6.798, 15.286], [-5.124, 8.603, 15.348], [-6.119, 6.122, 16.463], [0.562, 4.255, 16.477], [-0.731, 8.026, 16.506], [3.106, 5.143, 16.728], [-2.206, 3.273, 16.732], [-3.586, 7.013, 16.742], [-1.574, 5.62, 17.747], [-2.921, 9.376, 17.774], [-0.24, 1.829, 17.745], [-4.265, 4.654, 18.108], [-5.613, 8.432, 18.14], [1.086, 6.552, 18.116], [-0.901, 7.974, 19.192], [-6.25, 6.074, 19.172], [0.433, 4.2, 19.181], [-3.427, 7.08, 19.408], [3.257, 5.189, 19.394], [-2.086, 3.304, 19.402], [-1.136, 5.764, 20.614], [-2.467, 9.548, 20.624], [0.211, 1.986, 20.604], [-3.665, 4.87, 20.828], [-4.997, 8.653, 20.838], [1.689, 6.761, 20.827], [-0.298, 8.184, 21.895], [-5.647, 6.297, 21.897], [1.036, 4.405, 21.896], [-2.974, 7.24, 22.24], [-4.312, 11.025, 22.233], [-1.636, 3.456, 22.232], [-0.992, 5.811, 23.299], [-2.328, 9.598, 23.304], [0.352, 2.039, 23.298], [-3.806, 4.82, 23.509], [-5.136, 8.602, 23.529], [1.535, 6.707, 23.513], [-0.76, 8.019, 24.723], [-6.105, 6.136, 24.737], [0.584, 4.248, 24.731], [-3.582, 7.016, 24.963], [3.103, 5.147, 24.951], [-2.241, 3.245, 24.936], [-1.594, 5.596, 26.021], [-2.944, 9.376, 25.997], [-0.253, 1.829, 26.015], [-4.262, 4.646, 26.356], [-5.59, 8.443, 26.39], [1.1, 6.564, 26.381]]}, "structure_relaxed_in_r2scan": {"lattice_angstrom": [[4.01, 5.671, 0.0], [-8.019, 5.671, 0.0], [2.634, -4.759, 44.086]], "species": ["Sn", "Sn", "Sn", "Rh", "Rh", "Rh", "Rh", "Rh", "Rh", "Sn", "Sn", "Sn", "Rh", "Rh", "Rh", "Rh", "Rh", "Rh", "Ga", "Ga", "As", "Rh", "Ga", "As", "As", "As", "As", "Ga", "As", "Ga", "Ga", "Ga", "Ga", "Ga", "As", "As", "As", "Ga", "As", "Ga", "As", "Ga", "As", "Ga", "As", "Ga", "As", "Ga", "As", "Ga", "As", "Ga", "As", "Ga", "As", "Ga", "As", "Ga", "As", "Ga", "As", "Ga", "As", "Ga", "As", "Ga", "As", "Ga", "As", "Ga", "As", "Ga", "As", "Ga", "As", "Ga", "As", "Ga", "As", "As", "As", "As", "Ga", "Ga", "Ga", "Ga", "Ga", "As", "Ga", "As", "As", "As", "As", "Ga", "Rh", "As", "Ga", "Ga", "Rh", "Rh", "Rh", "Rh", "Rh", "Rh", "Sn", "Sn", "Sn", "Rh", "Rh", "Rh", "Rh", "Rh", "Rh", "Sn", "Sn", "Sn", "Rh", "Rh", "Rh", "Rh", "Rh", "Rh", "Sn", "Sn", "Sn", "Rh", "Rh", "Rh", "Rh", "Rh", "Rh", "Sn", "Sn", "Sn", "Rh", "Rh", "Rh", "Rh", "Rh", "Rh", "Sn", "Sn", "Sn", "Rh", "Rh", "Rh", "Rh", "Rh", "Rh", "Sn", "Sn", "Sn", "Rh", "Rh", "Rh", "Rh", "Rh", "Rh"], "cartesian_positions_angstrom": [[0.466, 1.38, -16.73], [-0.865, 5.192, -16.716], [-2.167, 8.99, -16.708], [-4.707, 8.07, -16.488], [-3.394, 4.314, -16.457], [1.947, 6.16, -16.425], [-1.06, 2.983, -15.324], [-3.712, 10.528, -15.314], [-2.348, 6.837, -15.287], [1.662, 3.876, -15.016], [0.386, 7.788, -14.969], [-4.915, 5.915, -14.895], [-7.087, 7.144, -13.879], [-0.349, 5.432, -13.918], [-4.205, 8.327, -13.719], [-2.87, 4.573, -13.685], [2.449, 6.05, -13.605], [-1.646, 9.26, -13.608], [-1.041, 2.873, -12.888], [-2.309, 6.902, -12.726], [-3.641, 10.531, -12.668], [0.706, 7.659, -12.223], [-5.9, 8.217, -12.01], [0.915, 4.891, -11.987], [-4.189, 4.143, -11.804], [-2.052, 6.989, -10.145], [-1.976, 1.597, -10.096], [-4.037, 11.356, -10.194], [-6.02, 7.062, -9.893], [0.058, 5.808, -9.856], [-4.048, 5.633, -9.83], [-2.072, 8.45, -8.092], [-1.993, 2.864, -8.005], [-6.005, 8.541, -7.966], [-4.019, 9.958, -8.101], [0.016, 4.257, -7.98], [-4.054, 4.164, -7.932], [-4.01, 5.671, -6.015], [-2.005, 7.088, -6.015], [0.0, 0.0, -6.015], [-6.015, 7.088, -6.015], [0.0, 5.671, -6.015], [-2.005, 1.418, -6.015], [-2.005, 8.506, -4.01], [-4.01, 4.253, -4.01], [2.005, 2.835, -4.01], [-4.01, 9.924, -4.01], [-2.005, 2.835, -4.01], [0.0, 4.253, -4.01], [-4.01, 5.671, -2.005], [-2.005, 7.088, -2.005], [0.0, 0.0, -2.005], [-6.015, 7.088, -2.005], [0.0, 5.671, -2.005], [-2.005, 1.418, -2.005], [-2.005, 8.506, 0.0], [-4.01, 4.253, 0.0], [2.005, 2.835, 0.0], [-4.01, 9.924, 0.0], [-2.005, 2.835, 0.0], [0.0, 4.253, 0.0], [-4.01, 5.671, 2.005], [-2.005, 7.088, 2.005], [0.0, 0.0, 2.005], [-6.015, 7.088, 2.005], [0.0, 5.671, 2.005], [-2.005, 1.418, 2.005], [-2.005, 8.506, 4.01], [-4.01, 4.253, 4.01], [2.005, 2.835, 4.01], [-4.01, 9.924, 4.01], [-2.005, 2.835, 4.01], [0.0, 4.253, 4.01], [-4.01, 5.671, 6.015], [-2.005, 7.088, 6.015], [0.0, 0.0, 6.015], [-6.015, 7.088, 6.015], [0.0, 5.671, 6.015], [-2.005, 1.418, 6.015], [-0.049, 4.163, 7.935], [-3.998, 9.926, 7.981], [-4.023, 4.285, 8.102], [-1.998, 8.538, 7.969], [-6.006, 8.533, 8.008], [-2.075, 2.777, 8.095], [-0.046, 5.628, 9.837], [-3.956, 11.477, 9.859], [-2.016, 7.058, 9.898], [-4.041, 5.678, 10.2], [-5.99, 7.264, 10.1], [1.952, 6.985, 10.152], [-0.195, 4.13, 11.81], [-3.107, 10.562, 11.998], [-1.907, 8.206, 12.021], [0.701, 1.976, 12.227], [-3.658, 4.849, 12.679], [1.682, 6.886, 12.738], [-5.061, 8.533, 12.901], [-1.662, 3.576, 13.616], [-5.586, 6.037, 13.62], [1.122, 4.554, 13.694], [-0.211, 8.313, 13.729], [-4.376, 11.087, 13.928], [-3.094, 7.131, 13.891], [-0.926, 5.894, 14.906], [0.365, 2.099, 14.979], [-2.367, 9.53, 15.029], [-3.727, 4.84, 15.327], [1.638, 6.816, 15.298], [-5.092, 8.632, 15.337], [-6.098, 6.14, 16.442], [0.589, 4.289, 16.468], [-0.726, 8.044, 16.498], [3.118, 5.169, 16.726], [-2.197, 3.294, 16.727], [-3.569, 7.028, 16.746], [-1.552, 5.631, 17.73], [-2.915, 9.396, 17.757], [-0.227, 1.852, 17.742], [-4.251, 4.673, 18.112], [-5.588, 8.448, 18.128], [1.094, 6.579, 18.108], [-0.895, 7.991, 19.168], [-6.25, 6.094, 19.132], [0.453, 4.216, 19.156], [-3.399, 7.101, 19.41], [3.268, 5.211, 19.39], [-2.054, 3.325, 19.391], [-1.132, 5.776, 20.595], [-2.455, 9.572, 20.603], [0.207, 2.0, 20.595], [-3.658, 4.882, 20.822], [-4.984, 8.671, 20.826], [1.691, 6.781, 20.821], [-0.308, 8.192, 21.887], [-5.648, 6.315, 21.879], [1.037, 4.416, 21.88], [-2.977, 7.253, 22.222], [-4.31, 11.039, 22.221], [-1.644, 3.466, 22.214], [-0.986, 5.822, 23.276], [-2.318, 9.61, 23.279], [0.357, 2.059, 23.278], [-3.801, 4.841, 23.497], [-5.131, 8.614, 23.511], [1.536, 6.719, 23.503], [-0.732, 8.039, 24.696], [-6.096, 6.151, 24.706], [0.614, 4.265, 24.711], [-3.583, 7.028, 24.972], [3.118, 5.16, 24.944], [-2.238, 3.26, 24.93], [-1.583, 5.609, 25.991], [-2.927, 9.384, 25.971], [-0.251, 1.849, 25.993], [-4.261, 4.66, 26.343], [-5.583, 8.458, 26.359], [1.112, 6.57, 26.37]]}}], "notes_on_the_results": {"notes": ["the search could add or remove atoms at the chemical potentials given, as if from a reservoir, and the interface energy includes what that gained; had the two crystals been their only source, with pure elements left over, the same cells would give 0.85 J/m², or less if those elements reacted in turn", "the calculated gap is 0.2 to 0.4 eV narrower than the measured one"]}, "run_times": ["structure search with the learned potential PET-MAD, 3 runs (94 to 158 atoms): 592 to 1,263 s each on 16 vCPUs (AMD EPYC).", "r²SCAN relaxation in our DFT code, 3 runs (94 to 158 atoms): 62 to 483 s each on 16 vCPUs (AMD EPYC, Intel Xeon).", "r²SCAN single point in our DFT code (94 atoms): 486 s on 16 vCPUs (AMD EPYC).", "r²SCAN single point in our DFT code (99 atoms): 207 s on 16 vCPUs (AMD EPYC).", "r²SCAN single point in our DFT code (158 atoms): 246 s on 60 vCPUs (AMD EPYC)."]}